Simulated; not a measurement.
{"material": "amorphous Ge₂₁As₁₈Se₆₁", "family": "infrared chalcogenide glasses", "design": {"base": "Se", "second": "As", "second_percent": 18, "third": "Ge", "third_percent": 21, "fourth": null, "fourth_percent": 0}, "nominal_atomic_percent": {"As": 18.0, "Ge": 21.0, "Se": 61.0}, "method": "One cell of this glass, which learned potentials quenched from the melt and DFT then relaxed. One cell's values scatter about the glass's. The melts were cooled under a load, which was chosen to bring six trial glasses near their measured densities. So fast a quench leaves more disorder than a real glass has, and the composition may really crystallise or unmix. VASP then calculated the cells in r²SCAN+rVV10 at one k-point, without spin. A cell counts as relaxed if no force is over 0.15 eV/Å. A learned potential proposes how the ions follow a strain or a field, and directions in which it slides are pinned. That can leave one cell's modulus a fifth too high. The moduli are Voigt's averages, an upper bound. Neighbours are counted within 0.4 Å of the sum of their covalent radii but not across four-membered rings, and their means are over the atoms. The mean bond length averages each kind of bond's median. The formation energy is from the elements' crystals and molecules, whose runs had their own cutoff and k-meshes, with no correction. The electrons' responses are plain r²SCAN's. The spectrum is of independent electrons on a finer mesh, with the empty bands raised by HSE06's shift. Tauc's line is fitted where α is 100,000 to 400,000 per cm. The index is at 1550 nm, from that spectrum alone. The index leaves out the defects' absorption, below the Tauc gap or under 0.25 eV in r²SCAN. A nearly gapless cell's index can be a fifth from the others'.", "check_against_measurements": {"summary": "Against measurements on chalcogenide films and glasses, this method's mean error, and its root-mean-square error in a change, were: density 3% low and 4% (32 cases, and 1 with no value); Young's modulus 14% low and 20% (32 cases); index 7% high and 11% (18 cases); dielectric constant κ 4% high and 24% (8 cases, and 2 with no value); Tauc gap 22% low and 29% (27 cases). Over amorphous materials of all sorts, they were 1% high and 2% for 50 bond lengths, and 1% high and 13% for 53 coordination numbers. Between like materials the Tauc gap did no better than predicting no change. There were too few cases to judge dielectric constant κ. No formation energy or thermal conductivity was compared.", "properties": {"density": {"bar": "met", "least_change_taken_as_resolved": "10%"}, "Young's modulus": {"bar": "missed, with an error in a change of 20%, against a bar of 13% and 44% for predicting no change", "least_change_taken_as_resolved": "22%"}, "refractive index": {"bar": "missed, with an error in a change of 11%, against a bar of 3.5% and 22% for predicting no change", "least_change_taken_as_resolved": "13%"}, "mean bond length": {"bar": "missed, with an error in a change of 2.7% among films, against a bar of 2% and 22% for predicting no change", "least_change_taken_as_resolved": "4%"}, "mean coordination number": {"bar": "missed, with an error in a change of 13% (15% among films), against a bar of 10% and 69% for predicting no change", "least_change_taken_as_resolved": "17%"}}, "failed": {"Tauc gap, between like materials": "an error in a change of 29%, against a bar of 9% and 24% for predicting no change"}}, "atoms_in_the_cell": {"As": 18, "Ge": 21, "Se": 61}, "density_g_per_cm3": 4.374, "youngs_modulus_gpa": 16.834, "mean_coordination": 2.58, "mean_bond_length_angstrom": 2.407, "formation_energy_ev_per_atom": -0.141, "static_dielectric_constant": 9.766, "refractive_index": 2.667, "tauc_gap_ev": 1.705, "bulk_modulus_gpa": 13.879, "shear_modulus_gpa": 6.486, "electronic_dielectric_constant": 6.873, "hse06_gap_between_levels_at_gamma_ev": 1.601, "failures": [], "structure_from_the_learned_potential": {"cubic_cell_side_angstrom": 14.269, "positions_angstrom": {"As": [[3.381, 3.827, 9.21], [3.26, 8.187, 7.62], [1.377, 6.719, 12.218], [6.926, 7.244, 4.537], [6.663, 3.386, 8.79], [1.862, 10.201, 7.376], [5.909, 1.752, 12.965], [11.758, 6.905, 11.426], [10.317, 11.505, 1.819], [11.854, 0.578, 14.135], [0.681, 12.002, 12.258], [11.966, 12.614, 10.455], [0.092, 1.93, 6.346], [5.458, 12.58, 4.215], [9.508, 7.586, 12.294], [0.532, 6.131, 8.788], [5.289, 8.452, 10.617], [8.27, 7.543, 1.208]], "Ge": [[9.179, 12.168, 7.38], [9.524, 1.351, 14.158], [2.036, 3.11, 3.012], [12.321, 9.864, 13.769], [1.752, 6.754, 1.829], [5.52, 10.933, 12.584], [9.491, 10.383, 4.913], [8.089, 4.544, 12.693], [4.923, 8.792, 1.296], [8.791, 13.479, 10.345], [11.767, 9.676, 2.758], [10.644, 5.846, 7.987], [2.434, 4.119, 13.879], [7.129, 0.72, 1.759], [0.611, 13.996, 9.492], [13.622, 2.156, 1.771], [0.633, 9.356, 4.607], [7.5, 4.538, 6.731], [3.556, 13.795, 11.667], [10.916, 3.234, 6.636], [2.927, 0.127, 4.937]], "Se": [[5.797, 13.098, 11.646], [4.713, 2.293, 7.882], [0.648, 1.955, 8.72], [13.799, 11.65, 0.067], [8.891, 3.094, 5.406], [14.075, 9.021, 6.79], [10.972, 0.472, 10.367], [12.048, 1.219, 6.214], [8.198, 13.639, 0.104], [7.88, 10.302, 6.618], [3.556, 5.889, 12.567], [2.766, 12.991, 9.576], [7.876, 5.856, 2.824], [2.103, 4.904, 7.436], [13.669, 10.931, 3.39], [7.187, 9.795, 11.318], [6.003, 4.1, 13.636], [14.051, 3.821, 3.413], [3.718, 1.898, 11.883], [3.382, 4.916, 2.025], [10.777, 12.259, 5.618], [1.586, 1.386, 1.443], [5.663, 5.384, 5.435], [5.34, 5.27, 9.463], [8.308, 10.731, 2.877], [12.944, 9.027, 11.663], [12.108, 0.437, 2.286], [8.675, 2.551, 1.747], [3.526, 13.315, 2.929], [10.494, 3.689, 8.948], [10.823, 8.454, 4.564], [4.957, 8.41, 3.632], [9.602, 5.913, 14.163], [10.058, 11.298, 9.473], [10.069, 10.64, 13.842], [0.676, 13.977, 5.576], [0.42, 4.9, 10.915], [12.671, 2.869, 14.005], [3.366, 2.501, 4.851], [5.669, 11.013, 0.709], [8.038, 14.074, 8.004], [1.925, 7.944, 9.687], [13.383, 12.482, 8.481], [4.976, 1.104, 0.817], [4.542, 13.36, 6.333], [12.081, 5.266, 6.164], [7.021, 0.159, 4.034], [8.214, 6.102, 10.885], [6.183, 7.32, 14.207], [3.633, 9.751, 11.854], [14.205, 14.262, 11.757], [5.088, 9.502, 8.454], [2.586, 12.691, 13.547], [9.303, 2.623, 12.092], [12.445, 8.118, 1.098], [2.558, 8.756, 0.85], [8.536, 6.627, 7.264], [11.424, 7.724, 9.192], [2.56, 10.616, 5.086], [0.356, 5.699, 0.12], [0.71, 7.047, 3.94]]}}, "structure_relaxed_by_dft": {"cubic_cell_side_angstrom": 14.293, "positions_angstrom": {"As": [[3.567, 3.797, 9.203], [3.287, 8.119, 7.725], [1.28, 6.546, 12.394], [7.016, 7.302, 4.374], [6.929, 3.528, 8.76], [1.885, 10.124, 7.424], [5.836, 1.619, 13.155], [11.888, 7.03, 11.468], [10.375, 11.646, 1.839], [11.695, 0.556, 14.05], [0.704, 11.978, 12.33], [11.963, 12.685, 10.491], [0.038, 1.905, 6.389], [5.396, 12.497, 4.305], [9.553, 7.685, 12.221], [0.613, 6.006, 8.882], [5.407, 8.434, 10.737], [8.293, 7.422, 1.02]], "Ge": [[9.203, 12.351, 7.376], [9.356, 1.356, 14.07], [1.991, 3.141, 2.998], [12.372, 9.918, 13.807], [1.679, 6.672, 1.781], [5.465, 10.966, 12.688], [9.437, 10.472, 4.894], [7.543, 4.739, 12.225], [4.872, 8.725, 1.25], [8.763, 13.781, 10.362], [11.744, 9.694, 2.744], [10.836, 5.991, 7.998], [3.327, 4.004, 13.992], [7.059, 0.561, 1.817], [0.587, 13.982, 9.507], [13.615, 2.139, 1.657], [0.61, 9.272, 4.585], [7.708, 4.751, 6.724], [3.561, 13.802, 11.654], [10.982, 3.28, 6.749], [2.851, 0.101, 4.974]], "Se": [[5.796, 13.105, 11.692], [4.989, 2.415, 7.802], [0.762, 1.91, 8.725], [13.942, 11.607, 0.161], [9.011, 3.195, 5.425], [14.16, 8.898, 6.807], [11.024, 0.562, 10.528], [12.021, 1.188, 6.441], [8.146, 13.567, 0.126], [7.808, 10.538, 6.598], [3.583, 5.972, 12.577], [2.726, 12.944, 9.608], [7.828, 5.795, 2.71], [2.234, 4.882, 7.48], [13.642, 10.916, 3.467], [7.194, 9.853, 11.518], [5.872, 3.864, 14.078], [13.994, 3.745, 3.388], [3.767, 1.872, 11.837], [3.398, 5.046, 2.337], [10.824, 12.274, 5.624], [1.605, 1.461, 1.37], [5.809, 5.524, 5.496], [5.501, 5.249, 9.66], [8.328, 10.835, 2.816], [13.066, 9.173, 11.697], [12.084, 0.434, 2.185], [8.546, 2.437, 1.737], [3.44, 13.212, 3.02], [10.466, 3.89, 9.027], [10.722, 8.489, 4.53], [4.911, 8.334, 3.578], [9.35, 5.739, 13.913], [9.951, 11.498, 9.523], [10.2, 10.895, 13.846], [0.595, 13.98, 5.581], [0.533, 4.712, 10.962], [12.618, 2.809, 13.906], [3.307, 2.458, 4.85], [5.54, 10.987, 0.797], [8.165, 0.042, 7.94], [1.948, 7.912, 9.749], [13.349, 12.518, 8.476], [4.849, 0.79, 0.938], [4.443, 13.315, 6.39], [12.319, 5.199, 6.264], [6.972, 0.059, 4.109], [8.456, 6.846, 10.389], [6.108, 7.255, 14.172], [3.643, 9.736, 11.904], [14.138, 14.206, 11.768], [5.164, 9.41, 8.532], [2.572, 12.801, 13.569], [8.882, 2.565, 12.067], [12.374, 8.131, 1.069], [2.491, 8.713, 0.867], [8.828, 6.839, 7.033], [11.77, 7.797, 9.194], [2.503, 10.579, 5.111], [0.343, 5.513, 0.139], [0.525, 7.001, 3.841]]}}, "run_times": ["melt and quench on a learned NEP in LAMMPS, and an anneal on PET-MAD-S 1.6, 6 runs (100 atoms): 1,064 to 1,714 s each on 4 vCPUs (AMD EPYC).", "r²SCAN+rVV10 relaxation in VASP, 6 runs (100 atoms): 919 to 4,750 s each on 16 vCPUs (AMD EPYC).", "r²SCAN response to a field in VASP, 4 runs (100 atoms): 2,030 to 3,486 s each on 16 vCPUs (AMD EPYC).", "r²SCAN+rVV10 force constants in VASP, 4 runs (100 atoms): 647 to 724 s each on 16 vCPUs (AMD EPYC).", "r²SCAN+rVV10 elastic constants in VASP, 6 runs (100 atoms): 1,116 to 1,646 s each on 16 vCPUs (AMD EPYC).", "HSE06 levels in VASP, 4 runs (100 atoms): 194 to 288 s each on 16 vCPUs (AMD EPYC).", "r²SCAN optical spectrum in VASP, 4 runs (100 atoms): 437 to 539 s each on 16 vCPUs (AMD EPYC)."]}